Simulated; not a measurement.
{"formula": "La2RuCu", "space_group": "Fm-3m", "property": "Bader charges", "method": {"name": "r²SCAN, with Bader's analysis of the density", "program": "our DFT code", "known_error": "In our tests on over 100 crystals, our DFT code's and VASP's mean charges of an element differed by 0.01 e in the median, and by about 0.3 e at most, in perchlorates, where our DFT code's match a calculation with all the electrons."}, "notes": ["A Bader charge is not an oxidation state: in a salt it's usually smaller, and in an alloy it also counts how the atoms share the space.", "Our own script averages the atoms' charges, and gives any maximum of the density on a bond between two like atoms of a non-metal or metalloid to those atoms.", "Electrons between the atoms, as in an electride, count as an atom's unless the density has a maximum there."], "caution": "The crystal's structure or ground state is in some doubt; see the notes after the results.", "values": {"mean_charges_e": {"La": 1.21, "Ru": -1.58, "Cu": -0.83}, "mean_basin_volumes_Å3": {"La": 22.0, "Ru": 27.5, "Cu": 20.6}}, "structure": {"cell": {"a": 7.171}, "sites": [["La", "8c", 0.25, 0.25, 0.25], ["Ru", "4a", 0, 0, 0], ["Cu", "4b", 0.5, 0.5, 0.5]], "relaxed_in": "r²SCAN", "starting_structure": "a calculated one from the Materials Project"}, "ground_state": {"method": "r²SCAN", "program": "our DFT code", "energy_above_hull_meV_per_atom": 103, "magnetic_order": "none"}, "notes_on_the_results": {"notes": ["The remaining notes are on the crystal's structure and ground state.", "Another structure of this formula, one from OQMD in space group P2_1/m, lies 83 meV per atom below the crystal."]}, "run_times": {"this_property": ["Our DFT code, r²SCAN single point with Bader charges (4 atoms, 13×13×13 k-mesh): 19 s on 4 vCPUs (Intel Xeon)."]}}